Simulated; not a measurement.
{"formula": "LaCuTa2O7Br", "space_group": "P4/mmm", "property": "magnetic ground state among collinear orders", "method": {"name": "r²SCAN+U (U = 3 eV on Cu)", "program": "dft", "known_error": "It can choose the wrong order, or give one to a crystal that really has none, and on three antiferromagnets of divalent Cu in our tests, r²SCAN with a U made the strongest coupling 1.3 to 1.9 times the measured one. Its competing phases and elements may have used any of our builds. Put on one zero, their energies agreed within 0.13 meV per atom in nine of ten, but about one magnetic run in fifty ended in another state."}, "notes": ["The moments are spins alone, and a site's is that within a sphere whose radius is about 0.4 of its atom's shortest bond.", "A label such as O2 counts that element's sites, in the structure's order.", "The values with spin–orbit coupling rest on a further run, with no atom moved and the spins started along c. All the others leave it out.", "In our tests on ten oxides and oxychlorides of divalent Cu, the gap in r²SCAN with a U missed measured ones by 0.4 eV on average, and was from 1.0 too narrow to 0.4 too wide."], "caution": "Some of these results are doubtful; see the notes after them.", "structure": {"cell": {"a": 3.893, "c": 11.732}, "sites": [["La", "1a", 0, 0, 0], ["Cu", "1d", 0.5, 0.5, 0.5], ["Ta", "2h", 0.5, 0.5, 0.1909], ["O", "1c", 0.5, 0.5, 0], ["O", "2h", 0.5, 0.5, 0.3427], ["O", "4i", 0, 0.5, 0.155], ["Br", "1b", 0, 0, 0.5]], "relaxed_in": "r²SCAN+U (U = 3 eV on Cu)", "starting_structure": "a calculated one from the Materials Project"}, "values": {"magnetic_order": "antiferromagnetic", "kind_of_order_is_decided_in_this_method": true, "net_moment_μB_per_formula_unit": 0.0, "site_moments_μB": {"Cu": [0.64, -0.64], "O2": [0.04, -0.04]}, "with_spin_orbit": {"sizes_of_spin_moments_μB": {"Cu": 0.64}}, "without_it_on_the_same_k_points": {"sizes_of_spin_moments_μB": {"Cu": 0.64}}, "list_of_orders": [{"order": "the ground state's order (spins opposed in half of the Cu–Cu pairs at 3.89 Å, all at 5.51 Å and all at 11.74 Å)", "energy_meV_per_magnetic_atom": -30}, {"order": "spins opposed in half of the Cu–Cu pairs at 3.89 Å, all at 5.51 Å and none at 11.74 Å", "energy_meV_per_magnetic_atom": -29}, {"order": "spins opposed in none of the Cu–Cu pairs at 3.89 Å, none at 5.51 Å and all at 11.74 Å", "energy_meV_per_magnetic_atom": -0.7}, {"order": "parallel spins", "energy_meV_per_magnetic_atom": 0}]}, "ground_state": {"method": "r²SCAN+U", "program": "dft", "energy_above_hull_meV_per_atom": 45}, "notes_on_the_results": {"notes": ["By their coarse meshes of k-points, the list's energies can be several meV off.", "Spins are opposed in half of the Cu–Cu pairs at 3.89 Å and in all at 5.51 Å. The spins form alternating (101) layers, 3.7 Å apart. The pairs that Br bridges at over 140° are Cu–Br–Cu at 5.51 Å (180°), all opposed.", "This is the lowest state found from 11 collinear starts. The list's distances and energies, per Cu, are from rougher runs with fewer k-points, on the structure relaxed from parallel spins. With the two compared states relaxed and with the full k-points, this state lies 31 meV per Cu below parallel spins. The list leaves out further states, from +0.1 up. In the list, the states at −0.7 and 0 are metals.", "The electrons with a U may settle in several states, and this is the lowest that a search found in this cell."]}}